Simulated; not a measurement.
{"step": "AlH2(Me-amd)* → AlH(Me-amd)* + H*", "abbreviations": {"Me-amd": "N,N'-dimethylacetamidinate, C4H9N2"}, "face": "Rh(111)", "about": "Part of a network of reactions for the thermal atomic layer deposition of Rh on itself. The slab was cut from the crystal at rev-vdW-DF2's lattice (a = 3.811 Å), and is 6.6 Å thick, with its lowest 50% of atoms held. In rev-vdW-DF2's tests of this slab with Cl, CO and an adatom, a finer k-mesh than the energies' moved an energy of adsorption by up to 0.01 eV (0.6%), a wider cell (where the site was the same) by 0.04 eV (2.1%), and more held layers by 0.06 eV (3.0%), where the percentages are of those energies' mean size. The clean slab has no moment in rev-vdW-DF2, but r²SCAN+rVV10 has a magnetic state that is 3 meV an atom lower, which isn't used.", "method": "Plane-wave PAW DFT in our DFT code. rev-vdW-DF2 made the structures and vibrations, from starts that learned potentials proposed, and r²SCAN+rVV10, optB88-vdW and RPBE are single points on those structures. optB88-vdW is close kin to rev-vdW-DF2, so their agreement shows little, and RPBE has no dispersion, so it binds large fragments too weakly. A star marks what is adsorbed. Each fragment is alone in its cell on a clean face, where a film that grows is crowded and rough. Energies are electronic, with no zero-point energy unless they say so. The slab is Rh64, with its lowest 32 atoms held, in a cell of 1.01 nm² by 25 Å, with a dipole correction. Its k-mesh is 2×2 shifted for structures and 3×3 shifted for energies, which are extrapolated from a Gaussian smearing of 0.2 eV. Each energy had a search for lower electronic states. rev-vdW-DF2's also tested for a magnet, and the other methods have spin only where it found one. Wavenumbers are with the slab held still, so by the reduced mass the stretch of a bond to one of its atoms is too low, by up to about half where that atom is much the lighter. Reactants and products are each at their lowest found, and apart, from runs that aren't among those timed here. Free molecules and solids were relaxed in rev-vdW-DF2 too, in cells and meshes of their own, and each method has one cutoff for them and the slab. Atoms count as bonded within 1.22 times the sum of their covalent radii plus 0.1 Å, and hollows of different stacking aren't told apart.", "search": "The learned potential PET-MAD began 18 scans and 40 guesses with the bonds half made, and refined the lowest, which it also tried at 24 other places. Another learned potential climbed from 32 copies of the lowest tops. A second search began from a low pose of AlH2(Me-amd)* that DFT had relaxed, and DFT also tried pulling that apart. DFT tried 4 of the lowest paths, and a lower one may exist. Moves between sites and conformers are taken to be faster than the step. One calculator jumped between all these structures, which is the likely cause of any warning on its trajectory's energy.", "known_errors": ["Against 15 barriers of small molecules on Ru, Rh, Ir and NiAl, derived from measurements (three are those of functionals that match molecular beams, one of them RPBE), the mean absolute error was 0.41 eV (46% of the mean size) in rev-vdW-DF2, 0.50 (55%) in r²SCAN+rVV10, 0.35 (39%) in optB88-vdW and 0.16 (18%) in RPBE. On average rev-vdW-DF2 put the 7 from the gas 0.56 eV (77%) too low, the 5 splittings on the surface 0.29 eV (31%) too low and the 3 recombinations 0.28 eV (22%) too high. In rev-vdW-DF2, 29 differences between them of over 0.2 eV (0.87 on average) were 58% off, and 86% had the right sign. So rev-vdW-DF2 missed our pass mark (0.2 eV and 25%, with differences under 50% off and 85% right in sign). RPBE met it. Trends between faces are barely tested. No measured case had a halogen, a precursor or a large ligand, or was on Mo or a silicide.", "In all 26 whole reactions that were checked against tabulated enthalpies (of metal halides, carbonyls and RuO₄), all four methods put the way from the gaseous precursor to the film too far uphill, by a mean 1.6 to 1.9 eV a molecule (47% to 57% of the mean size). Their spread doesn't show this error, and how it's shared among the steps is unknown.", "A random 162 steps were searched again on PET-MAD alone, about three times as hard and from another seed. In rev-vdW-DF2 its top was over 0.1 eV lower (about 14% of a typical barrier) in 24, and that much higher in 11. Only 10 of the lower ones were converged saddles that lead to the products, and those were at most 0.5 eV lower.", "As a test of the program alone, VASP made r²SCAN+rVV10 single points on the same structures for 1099 steps of smaller fragments without spin. Its barriers differed from our DFT code's by a mean 0.004 eV (0.6% of their mean size), and by at most 0.03."], "outcome": "In DFT a rough band between a minimum of the reactants and one of the products showed no saddle above both, so the top is the highest minimum on it.", "top_above_the_reactants_eV": {"rev-vdW-DF2": 0.0, "r²SCAN+rVV10": 0.0, "optB88-vdW": 0.0, "RPBE": 0.0, "range": "0.00 eV, of values near zero (0.00 eV without RPBE)"}, "top_above_the_free_molecule_eV": {"rev-vdW-DF2": -3.65, "r²SCAN+rVV10": -4.17, "optB88-vdW": -3.56, "RPBE": -2.62, "range": "1.55 eV, 44% of their mean size (0.61 eV without RPBE)", "signs": "agree"}, "reaction_energy_eV": {"rev-vdW-DF2": -0.14, "r²SCAN+rVV10": -0.13, "optB88-vdW": -0.13, "RPBE": -0.06, "range": "0.08 eV, 70% of their mean size (0.01 eV without RPBE)", "signs": "agree"}, "rates": {"about": "By transition-state theory, at kT/h over the highest in free energy of the top and the two sides, with no tunnelling, diffusion or count of equivalent paths. Where two fragments meet, a constant is per site, and is to be multiplied by both coverages. The adsorbate's atoms vibrate harmonically on a rigid slab, with imaginary modes and those under 50 cm⁻¹ raised to that, which understates the entropy of what is loosely bound.", "°C": [200, 300, 400], "forward": {"rev-vdW-DF2_zero_point_change_to_the_top_eV": 0.0, "rev-vdW-DF2_prefactor_over_the_top_at_300_°C_per_s": "1.3e+13", "log10_rate_constant_per_s": {"rev-vdW-DF2": [13.0, 13.1, 13.1], "r²SCAN+rVV10": [13.0, 13.1, 13.1], "optB88-vdW": [13.0, 13.1, 13.1], "RPBE": [12.9, 12.9, 12.8], "range": [0.1, 0.2, 0.3], "range_without_RPBE": [0.0, 0.0, 0.0]}}, "backward": {"rev-vdW-DF2_zero_point_change_to_the_top_eV": -0.01, "rev-vdW-DF2_prefactor_over_the_top_at_300_°C_per_s": "5.6e+13", "log10_rate_constant_per_s": {"rev-vdW-DF2": [12.2, 12.6, 12.9], "r²SCAN+rVV10": [12.3, 12.7, 12.9], "optB88-vdW": [12.3, 12.7, 12.9], "RPBE": [13.0, 13.1, 13.1], "range": [0.8, 0.5, 0.2], "range_without_RPBE": [0.1, 0.1, 0.0]}}, "from_the_gas": {"about": "Of an ideal gas that is trapped at every collision, and then either leaves or takes this step, on 15 sites a nm².", "collisions_per_site_and_s_at_10_Pa": [7600.0, 6900.0, 6300.0], "log10_chance_per_collision": {"rev-vdW-DF2": [0.0, 0.0, 0.0], "r²SCAN+rVV10": [0.0, 0.0, 0.0], "optB88-vdW": [0.0, 0.0, 0.0], "RPBE": [0.0, 0.0, 0.0], "range": [0.0, 0.0, 0.0], "range_without_RPBE": [0.0, 0.0, 0.0]}}}, "in_rev-vdW-DF2": {"apart": {"AlH2(Me-amd)*": "Al to 3 Rh; H to 1 Rh (×2)", "AlH(Me-amd)*": "Al to 3 Rh; H to 1 Rh", "H*": "H to 3 Rh"}, "along_the_path": {"before": {"eV_against_the_top_on_the_structures_mesh": 0.0, "parting_Al1–H18_Å": 2.06, "bonded": "Al to 3 Rh; H to 1 Rh (×2)"}, "top": {"eV_against_the_top_on_the_structures_mesh": 0.0, "parting_Al1–H18_Å": 2.06, "bonded": "Al to 3 Rh; H to 1 Rh (×2)"}, "after": {"eV_against_the_top_on_the_structures_mesh": -0.16, "parting_Al1–H18_Å": 3.24, "bonded": "Al to 3 Rh; H to 1 Rh; H to 3 Rh"}}, "at_the_top": {"bonds_to_the_slab_Å": {"Al1–Rh(s)": [2.42, 2.43, 2.75], "H17–Rh(s)": [1.61], "H18–Rh(s)": [1.61]}, "own_bonds_Å": {"Al1–N6": 1.92, "C2–N6": 1.44, "Al1–C7": 2.35, "N6–C7": 1.34, "C7–C8": 1.49, "Al1–N12": 1.93, "C7–N12": 1.34, "N12–C13": 1.44}, "bader_charge_e": 1.0, "bader_charges_e": {"Al1": 2.23, "C2": 0.37, "N6": -1.36, "C7": 0.98, "C8": 0.02, "N12": -1.35, "C13": 0.37}, "work_function_eV": {"clean": 5.43, "with_it": 3.7}, "d_band_centre_of_the_bonded_atoms_when_clean_eV": -1.77, "largest_move_of_a_slab_atom_Å": 0.13, "wavenumbers_cm-1": "20 35 42 48 66 80 93 112 137 153 185 248 253 262 267 268 314 433 453 520 558 586 591 800 933 1012 1066 1088 1107 1126 1139 1259 1348 1385 1402 1420 1425 1438 1442 1444 1447 1496 1518 1841 1846 2894 2898 2941 2946 2955 2989 2998 3010 3055", "structure_Å": "Al1 0.00 0.00 2.02; C2 0.03 2.60 3.90; H3 -0.81 2.85 4.57; H4 0.97 2.88 4.39; H5 -0.07 3.21 2.99; N6 0.01 1.21 3.51; C7 0.02 0.17 4.36; C8 0.03 0.31 5.85; H9 0.20 -0.65 6.34; H10 -0.93 0.71 6.19; H11 0.81 1.02 6.16; N12 0.01 -0.98 3.68; C13 0.01 -2.31 4.25; H14 0.94 -2.52 4.80; H15 -0.06 -3.03 3.43; H16 -0.85 -2.48 4.92; H17 -1.97 -0.52 1.62; H18 1.95 -0.54 1.63; Rh(s) -1.41 -0.50 0.11; Rh(s) 1.41 -0.50 0.11; Rh(s) 0.00 1.88 0.01"}}, "notes": ["Another path has a saddle in rev-vdW-DF2, at +0.45 eV from this top.", "No barrier was sought between the gas and its adsorbed state."], "doubts": ["Some of these results are doubtful; see the notes after them."], "notes_on_the_results": {"doubts": ["AlH2(Me-amd)* is 0.43 eV higher in rev-vdW-DF2 in the lowest pose found with no bond past the usual limit."]}, "run_times": ["a search for a fragment's poses with the learned potential PET-MAD (82 atoms): 981 s on 16 vCPUs (Intel Xeon).", "a search for a step's saddles with the learned potential PET-MAD, 2 runs (82 atoms): 752 to 1,278 s each on 16 vCPUs (AMD EPYC).", "rev-vdW-DF2 search for a saddle and its ends in our DFT code, with the learned potential PET-MAD choosing the steps, 3 runs (82 atoms): 599 to 4,950 s each on 16 vCPUs (AMD EPYC, Intel Xeon).", "rev-vdW-DF2 relaxation of a slab in our DFT code (64 atoms): 27 s on 16 vCPUs (AMD EPYC).", "rev-vdW-DF2 single point on a slab in our DFT code, with a search for lower electronic states, 3 runs (64 to 82 atoms): 18 to 359 s each on 16 vCPUs (AMD EPYC).", "r²SCAN+rVV10 single point on a slab in our DFT code, with a search for lower electronic states, 2 runs (64 to 82 atoms): 101 to 183 s each on 16 vCPUs (AMD EPYC).", "optB88-vdW single point on a slab in our DFT code, with a search for lower electronic states, 2 runs (64 to 82 atoms): 40 to 116 s each on 16 vCPUs (AMD EPYC, Intel Xeon).", "RPBE single point on a slab in our DFT code, with a search for lower electronic states, 2 runs (64 to 82 atoms): 29 to 64 s each on 16 vCPUs (AMD EPYC).", "searches for saddles and their ends with a learned potential, and not DFT (82 atoms): 18 s on one shared H100.", "rev-vdW-DF2 force constants of an adsorbate by finite differences in our DFT code, 3 runs (82 atoms): 586 to 779 s each on 16 vCPUs (AMD EPYC, Intel Xeon)."]}